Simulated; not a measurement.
{"material": "amorphous SiO₂/largely crystalline HfO₂ with an oxide layer of 50% Al and 50% Dy", "family": "dipole layers between amorphous silica and largely crystalline hafnia", "design": {"dopant": "Al", "codopant": "Dy", "share": 50}, "added_cations_1e14_per_cm2": {"Al": 3.63, "Dy": 3.63}, "method": "Learned potentials made this structure. NEP89 quenched the two films, and PET-MAD relaxed them, and then, with every mass set to 25 u, melted the middle of the stack at 5000 K, held it at 3200 K for 4.5 ps, cooled it to 1400 K in 9 ps and then to 100 K, and relaxed it. r²SCAN in our DFT code at 500 eV (PAW, Γ point, dipole correction) then relaxed it for up to 12 steps, towards 0.12 eV/Å. Atoms tagged 0 stayed where the potentials put them, and those tagged 2 moved as one body. The undoped stacks' and crystalline oxides' values were calculated beforehand in our DFT code, with the same PAW files. A threshold shift is the vacuum step of a blank, which is the same stack with a layer of HfO₂, less this stack's. The learned potential is poor for open 4f shells, so it melted Y in place of Dy, and only the DFT relaxation tells the two apart. There Dy is trivalent, with its 4f electrons held in the core, so their levels are left out of the gap.", "check_against_measurements": "This method missed its check: for six elements, differences between mean shifts were 0.32 V off, where 0.25 was allowed and predicting no change gives 0.44. That supports a large change's direction, and not its size. The other quantities are unchecked. Measured with Al alone, in other stacks: +40 mV for each 10¹⁴/cm² (Suarez-Segovia et al., IEEE Electron Device Letters), and +0.12 V for 0.56 nm of its oxide (Zheng et al., IEEE Transactions on Electron Devices, 2022). Measured with Dy alone, in other stacks: about −0.25 V from a 1 nm cap, of which an unknown share reached the interface (Van Elshocht et al., Journal of Vacuum Science and Technology B 27, 209, 2009).", "limits": "There is no silicon channel, gate metal or fixed charge, and the layer was put at the interface by hand. The potentials have no explicit long-range electrostatics. PET-MAD's energies favour large dipoles more than r²SCAN's do, so it probably exaggerates differences between layers. The slab's free faces can set its gap. The melt's height is fixed by an assumed volume for each oxide, which the added thickness mostly repeats.", "note": "This is one small glass. Its step scatters from glass to glass by 0.6 to 1.2 V, depending on the layer, so only the mean of many is a prediction. A state's shares are as our DFT code divides it among the atoms, and another division would give other shares.", "caution": "Some of these results are doubtful; see the notes after them.", "zero_of_the_shifts": "The blank only adds HfO₂ to HfO₂, which should shift nothing, yet its vacuum step lies 0.26 ± 0.05 V from that of the stack with no layer, for an unknown cause. So the zero of these shifts is unsure by about that much, and those from the blank were mostly more negative than the measured ones. This layer's mean shift is negative from the blank and positive from the stack with no layer, so the calculation doesn't show which way it moves a threshold.", "threshold_shift_of_all_cells_V": {"mean": -0.203, "standard_error": 0.077, "cells": 127, "mean_from_the_stack_with_no_layer": 0.067}, "r2SCAN": {"vacuum_step_hafnia_less_silica_eV": -1.199, "slab_gap_eV": 4.559, "highest_filled_state_shares": {"O": 0.95, "Si": 0.0, "Hf": 0.05, "Dy": 0.0, "Al": 0.0}, "lowest_empty_state_shares": {"O": 0.4, "Si": 0.0, "Hf": 0.59, "Dy": 0.0, "Al": 0.0}, "threshold_shift_V": -0.497, "largest_force_left_eV_per_angstrom": 0.072, "dopants": {"Al": {"effective_coordination_number": 4.17, "oxygen_bond_angstrom": 1.788, "share_of_its_oxygens_on_Si": 0.33, "share_of_its_oxygens_on_Hf": 0.6}, "Dy": {"effective_coordination_number": 5.33, "oxygen_bond_angstrom": 2.277, "share_of_its_oxygens_on_Si": 0.21, "share_of_its_oxygens_on_Hf": 0.74}}, "Si_O_Si_bridges": 43, "oxygens_on_one_Si": 10, "O_O_bonds": 0}, "structure_from_the_learned_potentials": {"cell_angstrom": [10.5, 10.5, 29.0], "elements": "O O O O O Si Si O O O O O O O Si O O Si O O O Si Si Si Si O O Si O O O Si O Si O O O O O O O Si O O O Si O Si O O Si Si O O Si O Si O O Si Si O O O Si O Si O O Si O Si O O O O Hf Hf O Hf Hf O O O O O O O O Hf O O Hf Hf O Hf O Hf Hf O O O Hf O Hf Hf O Hf O Hf O O O O Hf O Hf Hf O Hf O Hf O Hf O O O O O O O O O O O O O O O Hf Hf Hf O O O O Dy Dy O O O O O Dy O O Al Al Al O O Dy Al O", "tags": "00010000110000011110000101110100111110010010011010111110110100111001111021121221221111122221212221111121122211212212122211121112221211222121211211111111111111111111", "positions_angstrom": [[8.595, 2.858, 5.403], [7.49, 2.323, 7.713], [4.572, 2.184, 7.998], [1.645, 3.886, 12.988], [8.938, 7.068, 8.655], [7.246, 3.088, 6.304], [4.482, 1.883, 6.408], [7.182, 4.684, 6.587], [5.848, 4.031, 10.341], [2.617, 0.749, 9.461], [0.291, 10.341, 8.068], [3.583, 8.041, 5.951], [9.866, 8.601, 6.362], [5.073, 6.066, 6.515], [10.054, 2.414, 6.005], [7.288, 3.472, 12.344], [1.966, 7.101, 11.976], [4.043, 1.57, 9.48], [3.656, 2.721, 10.544], [5.875, 2.416, 5.724], [7.478, 7.368, 6.553], [3.532, 6.531, 6.555], [8.811, 2.454, 8.635], [1.791, 7.322, 13.557], [6.568, 6.095, 7.09], [8.479, 3.549, 9.789], [3.435, 9.461, 11.064], [4.34, 4.122, 10.909], [2.935, 6.519, 8.076], [3.512, 5.178, 10.06], [10.207, 0.818, 5.667], [3.209, 9.513, 6.539], [4.172, 4.514, 12.477], [9.524, 10.469, 12.042], [9.692, 1.534, 12.354], [1.375, 1.017, 14.049], [8.947, 1.134, 9.488], [2.65, 5.409, 5.742], [6.499, 6.269, 8.711], [5.152, 0.655, 10.325], [4.184, 0.282, 6.163], [2.167, 3.931, 6.282], [1.046, 5.862, 9.761], [8.343, 9.506, 8.18], [10.048, 2.59, 7.615], [7.704, 6.789, 9.716], [2.16, 8.842, 14.045], [9.527, 10.202, 9.077], [7.818, 5.673, 10.899], [0.786, 3.398, 5.579], [2.964, 4.606, 13.585], [0.954, 9.961, 14.317], [9.882, 9.78, 10.61], [1.43, 8.504, 9.844], [0.948, 7.194, 10.704], [2.064, 4.099, 7.917], [2.617, 9.604, 9.642], [10.349, 9.644, 13.16], [1.741, 9.798, 5.943], [7.378, 4.099, 10.853], [8.673, 8.107, 7.385], [3.147, 9.31, 8.141], [9.996, 7.141, 11.352], [2.711, 6.118, 14.168], [7.238, 8.607, 12.068], [3.262, 2.797, 5.878], [2.335, 5.307, 8.988], [7.384, 8.159, 10.509], [5.686, 9.028, 12.192], [4.734, 10.256, 11.672], [7.892, 7.546, 13.085], [0.245, 10.005, 6.477], [4.056, 2.641, 23.53], [4.939, 2.67, 19.715], [5.271, 6.09, 19.926], [1.614, 2.64, 23.591], [9.104, 0.868, 19.39], [2.763, 4.39, 23.165], [9.264, 7.89, 21.576], [0.046, 2.887, 13.615], [0.175, 6.139, 22.066], [9.304, 9.645, 23.527], [3.081, 6.424, 18.683], [0.059, 6.1, 19.916], [10.449, 2.637, 20.026], [10.417, 4.065, 18.054], [2.352, 1.382, 18.748], [9.304, 2.644, 23.529], [6.862, 2.642, 23.584], [2.762, 0.89, 23.164], [6.543, 0.892, 21.765], [8.134, 6.206, 19.157], [8.009, 4.392, 23.158], [1.231, 5.835, 18.335], [1.614, 9.638, 23.589], [0.177, 2.642, 22.06], [9.266, 0.898, 21.573], [1.423, 10.14, 17.743], [4.061, 0.66, 19.428], [0.439, 7.948, 17.952], [7.967, 0.924, 17.663], [7.929, 10.122, 12.352], [2.763, 7.889, 23.166], [5.102, 4.411, 17.411], [9.558, 4.308, 16.196], [5.425, 6.142, 22.056], [6.539, 4.392, 21.767], [8.01, 7.891, 23.158], [7.946, 4.15, 17.503], [4.127, 4.538, 19.289], [4.016, 0.892, 21.579], [7.964, 9.573, 19.391], [6.863, 6.142, 23.582], [4.056, 9.644, 23.536], [9.246, 8.034, 19.366], [4.014, 7.896, 21.579], [4.364, 7.918, 19.339], [8.012, 0.892, 23.156], [1.291, 0.891, 21.775], [0.178, 9.64, 22.06], [2.645, 0.122, 16.327], [8.933, 4.319, 19.488], [2.245, 4.027, 18.792], [5.425, 2.642, 22.057], [5.65, 7.991, 17.79], [8.64, 6.098, 15.771], [0.072, 1.179, 17.945], [1.289, 4.392, 21.779], [1.616, 6.139, 23.597], [4.059, 6.142, 23.533], [10.475, 9.715, 19.869], [6.864, 9.643, 23.584], [2.952, 9.369, 18.916], [5.257, 9.602, 20.042], [9.261, 4.398, 21.574], [4.012, 4.396, 21.576], [9.304, 6.141, 23.538], [8.408, 8.165, 17.29], [1.291, 7.886, 21.777], [6.867, 9.727, 17.449], [5.425, 9.643, 22.061], [10.001, 7.595, 16.106], [5.317, 0.567, 17.898], [6.541, 7.893, 21.767], [0.285, 9.526, 15.766], [6.374, 4.904, 14.894], [3.472, 1.351, 14.846], [6.49, 2.464, 17.93], [7.884, 2.625, 19.68], [0.507, 3.182, 15.465], [3.536, 3.743, 14.868], [9.317, 4.887, 13.417], [6.864, 10.028, 15.506], [6.931, 1.087, 14.179], [5.572, 2.237, 15.563], [0.566, 5.884, 16.444], [1.057, 2.608, 18.641], [9.388, 6.61, 12.887], [5.127, 3.953, 15.631], [0.208, 7.151, 14.058], [4.703, 0.703, 13.036], [6.968, 6.208, 17.224], [7.671, 4.271, 13.863], [8.47, 2.925, 14.768]]}, "structure_after_r2SCAN": {"cell_angstrom": [10.5, 10.5, 29.0], "elements": "O O O O O Si Si O O O O O O O Si O O Si O O O Si Si Si Si O O Si O O O Si O Si O O O O O O O Si O O O Si O Si O O Si Si O O Si O Si O O Si Si O O O Si O Si O O Si O Si O O O O Hf Hf O Hf Hf O O O O O O O O Hf O O Hf Hf O Hf O Hf Hf O O O Hf O Hf Hf O Hf O Hf O O O O Hf O Hf Hf O Hf O Hf O Hf O O O O O O O O O O O O O O O Hf Hf Hf O O O O Dy Dy O O O O O Dy O O Al Al Al O O Dy Al O", "tags": "00010000110000011110000101110100111110010010011010111110110100111001111021121221221111122221212221111121122211212212122211121112221211222121211211111111111111111111", "positions_angstrom": [[8.595, 2.858, 5.403], [7.49, 2.323, 7.713], [4.572, 2.184, 7.998], [1.886, 3.883, 12.811], [8.938, 7.068, 8.655], [7.246, 3.088, 6.304], [4.482, 1.883, 6.408], [7.182, 4.684, 6.587], [5.931, 4.004, 10.221], [2.638, 0.756, 9.475], [0.291, 10.341, 8.068], [3.583, 8.041, 5.951], [9.866, 8.601, 6.362], [5.073, 6.066, 6.515], [10.054, 2.414, 6.005], [7.359, 3.441, 12.282], [2.078, 7.028, 11.783], [4.096, 1.525, 9.465], [3.795, 2.649, 10.581], [5.875, 2.416, 5.724], [7.478, 7.368, 6.553], [3.532, 6.531, 6.555], [8.811, 2.454, 8.635], [1.978, 7.306, 13.351], [6.568, 6.095, 7.09], [8.558, 3.583, 9.756], [3.471, 9.433, 11.038], [4.442, 4.09, 10.836], [2.935, 6.519, 8.076], [3.51, 5.099, 10.037], [10.207, 0.818, 5.667], [3.209, 9.513, 6.539], [4.402, 4.542, 12.389], [9.576, 10.405, 12.014], [9.663, 1.472, 12.35], [1.596, 0.993, 13.771], [8.933, 1.131, 9.49], [2.65, 5.409, 5.742], [6.499, 6.269, 8.711], [5.217, 0.541, 10.205], [4.184, 0.282, 6.163], [2.167, 3.931, 6.282], [1.015, 5.852, 9.692], [8.343, 9.506, 8.18], [10.048, 2.59, 7.615], [7.71, 6.778, 9.702], [2.357, 8.83, 13.785], [9.527, 10.202, 9.077], [7.841, 5.67, 10.883], [0.786, 3.398, 5.579], [3.168, 4.623, 13.461], [1.186, 9.953, 14.131], [9.933, 9.768, 10.574], [1.436, 8.526, 9.788], [0.971, 7.201, 10.604], [2.064, 4.099, 7.917], [2.636, 9.611, 9.634], [10.462, 9.618, 13.097], [1.741, 9.798, 5.943], [7.432, 4.093, 10.804], [8.673, 8.107, 7.385], [3.147, 9.31, 8.141], [10.037, 7.194, 11.269], [2.919, 6.148, 13.994], [7.281, 8.542, 12.051], [3.262, 2.797, 5.878], [2.335, 5.307, 8.988], [7.408, 8.148, 10.481], [5.72, 8.935, 12.152], [4.822, 10.185, 11.59], [7.987, 7.483, 13.031], [0.245, 10.005, 6.477], [4.474, 2.566, 23.209], [5.322, 2.596, 19.41], [5.672, 6.025, 19.601], [2.032, 2.565, 23.269], [9.475, 0.818, 19.084], [3.181, 4.314, 22.844], [9.681, 7.814, 21.255], [0.288, 2.838, 13.398], [0.593, 6.064, 21.745], [9.722, 9.569, 23.205], [3.442, 6.34, 18.423], [0.455, 6.003, 19.617], [10.84, 2.57, 19.718], [10.786, 3.999, 17.771], [2.7, 1.292, 18.482], [9.721, 2.568, 23.208], [7.28, 2.566, 23.262], [3.18, 0.814, 22.843], [6.961, 0.817, 21.444], [8.525, 6.16, 18.87], [8.427, 4.316, 22.836], [1.602, 5.751, 18.034], [2.032, 9.562, 23.268], [0.595, 2.566, 21.739], [9.684, 0.822, 21.251], [1.748, 10.064, 17.505], [4.435, 0.584, 19.115], [0.784, 7.858, 17.689], [8.317, 0.875, 17.385], [7.987, 10.042, 12.294], [3.18, 7.813, 22.845], [5.45, 4.375, 17.186], [9.874, 4.273, 15.962], [5.843, 6.066, 21.735], [6.957, 4.317, 21.445], [8.428, 7.815, 22.837], [8.291, 4.113, 17.266], [4.481, 4.475, 19.026], [4.433, 0.817, 21.257], [8.357, 9.524, 19.111], [7.281, 6.067, 23.26], [4.474, 9.569, 23.214], [9.604, 7.972, 19.076], [4.432, 7.82, 21.258], [4.735, 7.849, 19.026], [8.43, 0.817, 22.834], [1.709, 0.815, 21.453], [0.596, 9.564, 21.738], [2.916, 0.077, 16.029], [9.311, 4.258, 19.203], [2.622, 3.938, 18.457], [5.843, 2.566, 21.736], [5.988, 7.942, 17.465], [8.943, 6.042, 15.496], [0.426, 1.135, 17.629], [1.707, 4.317, 21.458], [2.034, 6.064, 23.276], [4.476, 6.066, 23.212], [10.889, 9.662, 19.534], [7.282, 9.567, 23.263], [3.34, 9.296, 18.591], [5.652, 9.531, 19.711], [9.678, 4.322, 21.252], [4.43, 4.32, 21.255], [9.722, 6.065, 23.216], [8.719, 8.111, 17.017], [1.709, 7.81, 21.456], [7.209, 9.686, 17.145], [5.842, 9.567, 21.739], [10.305, 7.545, 15.879], [5.665, 0.53, 17.572], [6.959, 7.817, 21.446], [0.578, 9.488, 15.593], [6.624, 4.947, 14.756], [3.695, 1.398, 14.628], [6.847, 2.424, 17.652], [8.262, 2.562, 19.396], [0.79, 3.104, 15.214], [3.738, 3.788, 14.757], [9.53, 4.84, 13.169], [7.208, 10.058, 15.229], [7.21, 1.168, 13.932], [5.817, 2.258, 15.296], [0.88, 5.823, 16.164], [1.431, 2.535, 18.327], [9.507, 6.591, 12.789], [5.374, 3.961, 15.428], [0.406, 7.124, 13.86], [4.877, 0.7, 12.884], [7.269, 6.148, 16.963], [7.9, 4.285, 13.732], [8.719, 2.943, 14.614]]}, "notes_on_the_results": {"known_limit": "Where our DFT code holds a lanthanide's 4f shell in the core, it uses pslibrary's PAW files with an added f projector. That projector was set by agreement with VASP, so a repeat in VASP isn't wholly independent. "}, "run_times": ["melt and quench of 2 cells with the learned potential PET-MAD, 64 runs (164 atoms): 2,225 to 6,183 s each on 4 vCPUs (AMD EPYC, Intel Xeon).", "r²SCAN relaxation in our DFT code, 128 runs (164 atoms): 113 to 864 s each on 16 vCPUs (AMD EPYC, Intel Xeon).", "HSE06 single point in our DFT code, 4 runs (164 atoms): 510 to 821 s each on 16 vCPUs (AMD EPYC, Intel Xeon)."]}